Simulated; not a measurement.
{"material": "amorphous Ge₂₄Ga₁₂Se₆₄", "family": "selector and phase-change alloys", "design": {"base": "Se", "second": "Ge", "second_percent": 24, "third": "Ga", "third_percent": 12, "fourth": null, "fourth_percent": 0}, "nominal_atomic_percent": {"Ga": 12.0, "Ge": 24.0, "Se": 64.0}, "method": "One cell of this glass, which learned potentials quenched from the melt and DFT then relaxed. One cell's values scatter about the glass's. The melts were cooled under a load, which was chosen to bring six trial glasses near their measured densities. So fast a quench leaves more disorder than a real glass has, and the composition may really crystallise or unmix. VASP then calculated the cells in r²SCAN+rVV10 at one k-point, without spin. A cell counts as relaxed if no force is over 0.15 eV/Å. A learned potential proposes how the ions follow a strain or a field, and directions in which it slides are pinned. That can leave one cell's modulus a fifth too high. The moduli are Voigt's averages, an upper bound. Neighbours are counted within 0.4 Å of the sum of their covalent radii but not across four-membered rings, and their means are over the atoms. The mean bond length averages each kind of bond's median. The formation energy is from the elements' crystals and molecules, whose runs had their own cutoff and k-meshes, with no correction. The electrons' responses are plain r²SCAN's. The spectrum is of independent electrons on a finer mesh, with the empty bands raised by HSE06's shift. Tauc's line is fitted where α is 100,000 to 400,000 per cm. The index is at 1550 nm, from that spectrum alone. The index leaves out the defects' absorption, below the Tauc gap or under 0.25 eV in r²SCAN. A nearly gapless cell's index can be a fifth from the others'.", "check_against_measurements": {"summary": "Against measurements on chalcogenide films and glasses, this method's mean error, and its root-mean-square error in a change, were: density 3% low and 4% (32 cases, and 1 with no value); Young's modulus 14% low and 20% (32 cases); index 7% high and 11% (18 cases); dielectric constant κ 4% high and 24% (8 cases, and 2 with no value); Tauc gap 22% low and 29% (27 cases). Over amorphous materials of all sorts, they were 1% high and 2% for 50 bond lengths, and 1% high and 13% for 53 coordination numbers. Between like materials the Tauc gap did no better than predicting no change. There were too few cases to judge dielectric constant κ. No formation energy or thermal conductivity was compared.", "properties": {"density": {"bar": "met", "least_change_taken_as_resolved": "10%"}, "Young's modulus": {"bar": "missed, with an error in a change of 20%, against a bar of 13% and 44% for predicting no change", "least_change_taken_as_resolved": "22%"}, "refractive index": {"bar": "missed, with an error in a change of 11%, against a bar of 3.5% and 22% for predicting no change", "least_change_taken_as_resolved": "13%"}, "mean bond length": {"bar": "missed, with an error in a change of 2.7% among films, against a bar of 2% and 22% for predicting no change", "least_change_taken_as_resolved": "4%"}, "mean coordination number": {"bar": "missed, with an error in a change of 13% (15% among films), against a bar of 10% and 69% for predicting no change", "least_change_taken_as_resolved": "17%"}}, "failed": {"Tauc gap, between like materials": "an error in a change of 29%, against a bar of 9% and 24% for predicting no change"}}, "atoms_in_the_cell": {"Ga": 12, "Ge": 24, "Se": 64}, "density_g_per_cm3": 4.268, "youngs_modulus_gpa": 15.282, "mean_coordination": 2.82, "mean_bond_length_angstrom": 2.393, "formation_energy_ev_per_atom": -0.305, "static_dielectric_constant": 9.071, "refractive_index": 2.468, "tauc_gap_ev": 1.459, "bulk_modulus_gpa": 12.139, "shear_modulus_gpa": 5.923, "electronic_dielectric_constant": 5.918, "hse06_gap_between_levels_at_gamma_ev": 1.704, "failures": [], "structure_from_the_learned_potential": {"cubic_cell_side_angstrom": 14.202, "positions_angstrom": {"Ga": [[13.863, 0.543, 0.986], [12.166, 8.776, 12.056], [6.351, 13.157, 0.86], [0.281, 3.66, 8.679], [8.076, 5.593, 7.263], [9.695, 5.034, 0.515], [5.88, 7.768, 8.422], [9.128, 7.857, 13.619], [0.775, 12.638, 3.938], [6.406, 6.612, 1.285], [11.914, 13.777, 12.918], [9.035, 9.577, 6.599]], "Ge": [[1.67, 1.843, 4.394], [4.175, 0.039, 3.484], [11.592, 4.88, 6.774], [11.255, 10.895, 9.179], [0.963, 9.651, 3.545], [7.666, 14.047, 3.549], [6.383, 0.037, 11.54], [9.813, 11.757, 3.661], [3.364, 7.774, 13.951], [4.244, 5.702, 5.108], [12.54, 6.118, 9.883], [1.862, 6.791, 2.974], [12.578, 3.182, 0.271], [4.293, 4.869, 8.222], [10.586, 10.803, 0.361], [2.27, 10.999, 9.017], [11.34, 4.293, 3.777], [1.248, 0.308, 8.738], [7.675, 4.866, 3.568], [1.624, 8.272, 11.509], [5.237, 11.246, 9.51], [9.283, 12.835, 7.602], [9.769, 0.248, 10.225], [3.229, 1.766, 10.365]], "Se": [[3.097, 8.594, 3.878], [4.081, 10.888, 7.466], [5.991, 0.557, 4.992], [7.51, 11.736, 2.902], [0.493, 12.356, 8.251], [3.231, 1.862, 2.416], [0.002, 1.713, 7.345], [6.363, 13.386, 9.324], [1.894, 9.59, 13.489], [11.662, 2.815, 5.59], [6.551, 9.356, 10.069], [0.577, 2.533, 14.093], [9.215, 12.032, 9.954], [7.605, 11.521, 6.629], [4.31, 3.502, 6.381], [3.677, 7.076, 7.61], [7.33, 7.751, 6.395], [1.182, 0.84, 11.054], [1.975, 5.036, 4.514], [1.264, 11.371, 1.99], [13.929, 7.765, 2.844], [0.014, 10.824, 5.328], [10.307, 7.144, 1.636], [13.787, 5.647, 7.429], [10.448, 8.839, 8.387], [9.957, 12.441, 13.048], [12.327, 9.235, 0.175], [11.987, 0.606, 10.752], [13.888, 6.998, 11.997], [6.473, 5.415, 9.226], [12.796, 10.799, 10.91], [11.263, 4.527, 13.058], [8.243, 7.191, 2.958], [1.22, 8.889, 9.26], [13.969, 12.915, 13.7], [13.154, 4.319, 2.324], [10.022, 4.963, 8.526], [2.529, 5.869, 0.874], [5.302, 8.625, 0.774], [10.406, 9.731, 4.656], [13.138, 3.835, 10.572], [3.58, 0.593, 8.363], [4.432, 12.414, 2.026], [3.406, 11.652, 10.97], [6.231, 12.305, 12.86], [3.605, 6.98, 11.718], [11.417, 1.163, 0.69], [9.773, 13.982, 4.65], [11.568, 12.001, 2.158], [11.592, 12.361, 7.324], [9.128, 0.96, 8.037], [7.52, 0.914, 1.438], [4.88, 1.871, 12.026], [5.615, 4.654, 2.448], [8.395, 1.279, 11.847], [2.611, 4.106, 9.837], [13.804, 0.485, 3.411], [10.111, 7.703, 11.513], [8.375, 9.832, 0.446], [9.384, 3.532, 2.434], [7.678, 5.821, 13.578], [2.632, 13.649, 5.204], [11.023, 6.321, 4.974], [7.846, 3.858, 5.642]]}}, "structure_relaxed_by_dft": {"cubic_cell_side_angstrom": 14.374, "positions_angstrom": {"Ga": [[13.948, 0.478, 1.001], [12.321, 8.852, 12.198], [6.401, 13.362, 0.848], [0.28, 3.66, 8.811], [8.168, 5.683, 7.353], [9.873, 5.128, 0.577], [5.95, 7.881, 8.508], [9.309, 7.966, 13.839], [0.826, 12.752, 3.98], [6.524, 6.713, 1.324], [12.001, 13.972, 13.08], [9.126, 9.704, 6.669]], "Ge": [[1.549, 1.837, 4.389], [4.202, 0.099, 3.531], [11.723, 4.949, 6.867], [11.338, 10.975, 9.29], [1.01, 9.773, 3.567], [7.708, 14.183, 3.571], [6.47, 0.029, 11.624], [9.857, 11.866, 3.669], [3.435, 7.853, 14.107], [4.264, 5.857, 5.149], [12.719, 6.135, 10.013], [1.898, 6.88, 2.973], [12.712, 3.176, 0.338], [4.361, 4.978, 8.274], [10.718, 10.954, 0.316], [2.28, 11.165, 9.162], [11.492, 4.33, 3.846], [1.306, 0.32, 8.856], [7.823, 4.938, 3.636], [1.673, 8.395, 11.648], [5.279, 11.387, 9.612], [9.375, 12.909, 7.716], [9.89, 0.173, 10.333], [3.346, 1.806, 10.408]], "Se": [[3.155, 8.701, 3.829], [4.081, 11.038, 7.592], [6.043, 0.555, 5.026], [7.554, 11.864, 2.883], [0.489, 12.541, 8.443], [3.217, 1.913, 2.48], [0.043, 1.719, 7.452], [6.448, 13.503, 9.428], [1.945, 9.669, 13.654], [11.817, 2.875, 5.684], [6.594, 9.491, 10.151], [0.532, 2.493, 14.332], [9.311, 12.145, 10.08], [7.679, 11.64, 6.705], [4.36, 3.63, 6.417], [3.734, 7.211, 7.753], [7.418, 7.843, 6.484], [1.31, 0.904, 11.169], [2.018, 5.127, 4.521], [1.317, 11.501, 2.024], [14.144, 7.878, 2.837], [0.151, 10.93, 5.415], [10.445, 7.234, 1.739], [13.924, 5.688, 7.584], [10.439, 8.941, 8.533], [10.04, 12.633, 13.229], [12.478, 9.396, 0.134], [12.084, 0.618, 10.892], [14.099, 7.101, 12.103], [6.544, 5.534, 9.31], [12.871, 10.885, 11.027], [11.475, 4.612, 13.315], [8.383, 7.276, 3.022], [1.208, 9.068, 9.429], [14.034, 13.049, 13.859], [13.327, 4.26, 2.41], [10.136, 5.08, 8.616], [2.601, 5.953, 0.877], [5.399, 8.704, 0.722], [10.494, 9.874, 4.719], [13.366, 3.881, 10.732], [3.634, 0.599, 8.413], [4.484, 12.653, 2.055], [3.457, 11.81, 11.094], [6.24, 12.513, 13.009], [3.654, 7.096, 11.854], [11.515, 1.167, 0.732], [9.813, 14.088, 4.682], [11.624, 12.136, 2.172], [11.685, 12.409, 7.403], [9.257, 0.871, 8.131], [7.589, 0.929, 1.471], [5.062, 1.976, 11.997], [5.717, 4.806, 2.578], [8.529, 1.192, 11.971], [2.699, 4.145, 9.901], [13.92, 0.368, 3.436], [10.277, 7.703, 11.731], [8.516, 9.969, 0.421], [9.513, 3.583, 2.485], [7.841, 5.912, 13.825], [2.621, 13.913, 5.25], [11.203, 6.373, 5.031], [8.001, 3.942, 5.72]]}}, "run_times": ["melt and quench on a learned NEP in LAMMPS, and an anneal on PET-MAD-S 1.6, 6 runs (100 atoms): 1,267 to 1,441 s each on 4 vCPUs (AMD EPYC).", "r²SCAN+rVV10 relaxation in VASP, 6 runs (100 atoms): 276 to 943 s each on 16 vCPUs (AMD EPYC, Intel Xeon).", "r²SCAN response to a field in VASP, 4 runs (100 atoms): 1,833 to 2,542 s each on 16 vCPUs (AMD EPYC, Intel Xeon).", "r²SCAN+rVV10 force constants in VASP, 4 runs (100 atoms): 445 to 657 s each on 16 vCPUs (AMD EPYC, Intel Xeon).", "r²SCAN+rVV10 elastic constants in VASP, 6 runs (100 atoms): 796 to 1,487 s each on 16 vCPUs (AMD EPYC).", "HSE06 levels in VASP, 4 runs (100 atoms): 163 to 478 s each on 16 vCPUs (AMD EPYC, Intel Xeon).", "r²SCAN optical spectrum in VASP, 4 runs (100 atoms): 472 to 898 s each on 16 vCPUs (AMD EPYC)."]}